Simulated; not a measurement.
{"formula": "YbTe", "space_group": "Fm-3m", "property": "relaxed structure and ground state", "method": {"name": "PBEsol", "program": "dft", "in_general": "The crystal is relaxed with density functional theory in a plane-wave PAW code, using PBEsol, a GGA functional, with spin. DFT starts from a learned potential's guess (PET-MAD or PET-OMat) where that lies near the starting structure, and from the starting structure too where the guess goes far. A few collinear magnetic orders are tried wherever a moment survives, and the relaxation keeps the starting symmetry unless such an order lowers it. All this is at 0 K, for perfectly ordered crystals, without zero-point energy, spin–orbit coupling, a Hubbard U or long-range dispersion forces.", "caveats": ["PBEsol puts Yb's filled 4f levels too high, which narrows the gap of a compound of divalent Yb or closes it, and its volume can be 10% too small."]}, "notes": ["PBEsol puts Yb's filled 4f levels too high, which narrows the gap of a compound of divalent Yb or closes it, and its volume can be 10% too small."], "caution": "Some of these results are doubtful; see the notes after them.", "structure": {"cell": {"a": 6.159}, "sites": [["Yb", "4a", 0, 0, 0], ["Te", "4b", 0.5, 0.5, 0.5]], "relaxed_in": "PBEsol", "starting_structure": "a measured one from the Crystallography Open Database", "before_relaxation": {"space_group": "Fm-3m", "cell": {"a": 6.366}, "sites": [["Yb", "4a", 0, 0, 0], ["Te", "4b", 0.5, 0.5, 0.5]]}}, "values": {"volume_Å3_per_atom": 29.2, "density_g_per_cm3": 8.55, "formation_energy_eV_per_atom": -1.552, "band_gap_eV": 0.0, "magnetic_order": "none"}, "measured": ["Measured at an unlisted temperature: a = 6.366 Å (Colloques Internationaux du Centre National de la Recherche Scientifique 157, 397, 1967; COD 1540129). The relaxed volume is 9.4% smaller."], "notes_on_the_results": {"notes": ["Relaxed YbTe: space group Fm-3m, 2 atoms in the primitive cell, 29.20 Å³ per atom, 8.55 g/cm³", "Neighbours: Yb has 6 Te at 3.08 Å [YbTe₆ octahedron]. Te has 6 Yb at 3.08 Å.", "Formation energy: −1.552 eV per atom, from fcc Yb (space group Fm-3m) and trigonal Te (space group P3_121).", "Magnetism: no moments. No lower state came from starting with parallel spins.", "Band gap (PBEsol): none, as the valence and conduction bands overlap, by at least 0.22 eV. The density of states at the Fermi level, averaged over about 0.1 eV, is 0.48 per eV per atom. But PBEsol puts ytterbium's filled 4f states too high, which often closes a gap. The electrons here nearly fill whole bands, so the real crystal may well be a semiconductor."], "on_the_method": {"caveats": ["The density of states at the Fermi level, averaged over about 0.1 eV, is 0.48 per eV per atom. But PBEsol puts ytterbium's filled 4f states too high, which often closes a gap."]}}, "run_times": {"this_calculation": ["PBEsol single point, 4 runs (2 atoms): from 2 s (5×5×5 k-mesh, spin-polarised) to 12 s (1,024 k-points, spin-polarised, light settings) on 4 vCPUs (Intel Xeon), summing to 20 s.", "PBEsol relaxation, 2 runs (2 atoms): 19 s (11×11×11 k-mesh, 5 steps) and 23 s (15×15×15 k-mesh, 3 steps) on 4 vCPUs (Intel Xeon).", "PBEsol single point with band energies (2 atoms, 9×9×9 k-mesh, bands at 132 k-points): 7 s on 4 vCPUs (Intel Xeon).", "Together these used 4.6 vCPU-minutes."]}}